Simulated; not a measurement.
{"formula": "ScZrGe", "space_group": "P4/nmm", "property": "Bader charges", "method": {"name": "r²SCAN, with Bader's analysis of the density", "program": "our DFT code", "known_error": "In our tests on over 100 crystals, our DFT code's and VASP's mean charges of an element differed by 0.01 e in the median, and by about 0.3 e at most, in perchlorates, where our DFT code's match a calculation with all the electrons."}, "notes": ["A Bader charge is not an oxidation state: in a salt it's usually smaller, and in an alloy it also counts how the atoms share the space.", "Our own script averages the atoms' charges, and gives any maximum of the density on a bond between two like atoms of a non-metal or metalloid to those atoms.", "Electrons between the atoms, as in an electride, count as an atom's unless the density has a maximum there."], "values": {"mean_charges_e": {"Sc": 1.53, "Zr": 0.54, "Ge": -2.07}, "mean_basin_volumes_Å3": {"Sc": 12.7, "Zr": 18.7, "Ge": 31.2}}, "structure": {"origin_choice": 2, "cell": {"a": 4.071, "c": 7.548}, "sites": [["Sc", "2c", 0.25, 0.25, 0.3488], ["Zr", "2a", 0.75, 0.25, 0], ["Ge", "2c", 0.25, 0.25, 0.7217]], "relaxed_in": "r²SCAN", "starting_structure": "a calculated one from the Alexandria database"}, "ground_state": {"method": "r²SCAN", "program": "our DFT code", "energy_above_hull_meV_per_atom": 64, "magnetic_order": "none"}, "run_times": {"this_property": ["Our DFT code, r²SCAN single point with Bader charges (6 atoms, 720 k-points): 15 s on 4 vCPUs (AMD EPYC)."]}}